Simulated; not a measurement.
{"formula": "Sc3IrIn3Ge2", "space_group": "P-62m", "property": "Bader charges", "method": {"name": "r²SCAN, with Bader's analysis of the density", "program": "our DFT code", "known_error": "In our tests on over 100 crystals, our DFT code's and VASP's mean charges of an element differed by 0.01 e in the median, and by about 0.3 e at most, in perchlorates, where our DFT code's match a calculation with all the electrons."}, "notes": ["A Bader charge is not an oxidation state: in a salt it's usually smaller, and in an alloy it also counts how the atoms share the space.", "Our own script averages the atoms' charges, and gives any maximum of the density on a bond between two like atoms of a non-metal or metalloid to those atoms.", "Electrons between the atoms, as in an electride, count as an atom's unless the density has a maximum there.", "The values leave out spin–orbit coupling."], "structure": {"cell": {"a": 7.072, "c": 4.151}, "sites": [["Sc", "3f", 0.4001, 0, 0], ["Ir", "1a", 0, 0, 0], ["In", "3g", 0.7493, 0, 0.5], ["Ge", "2d", "1/3", "2/3", 0.5]], "relaxed_in": "r²SCAN", "starting_structure": "a calculated one from the Alexandria database"}, "values": {"mean_charges_e": {"Sc": 1.53, "Ir": -1.87, "In": 0.13, "Ge": -1.56}, "mean_basin_volumes_Å3": {"Sc": 12.5, "Ir": 25.6, "In": 20.4, "Ge": 27.7}}, "ground_state": {"method": "r²SCAN", "program": "our DFT code", "energy_above_hull_meV_per_atom": 42, "magnetic_order": "none"}, "run_times": {"this_property": ["Our DFT code, r²SCAN single point with Bader charges (9 atoms, 588 k-points): 38 s on 4 vCPUs (AMD EPYC)."]}}